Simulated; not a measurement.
{"formula": "Cu2MgSiSe2S2", "space_group": "C2", "property": "dielectric response", "method": {"name": "r²SCAN perturbation theory, at 0 K", "program": "dft"}, "notes": ["Our six compounds of Cu had electronic permittivities 15 to 38% too high.", "The indices and the reflectance, at normal incidence, hold well below the gap and above the vibrations, and the polarisability is by Clausius and Mossotti's relation. A single permittivity is a mean over directions, and the single index and the reflectance follow from the mean electronic permittivity. The principal indices are listed lowest first, and the birefringence is their spread.", "Tensors have x along a and y in the plane of a and b, and a Born tensor is that of the atom at its site's listed position, with a row for each direction of the field.", "The listed frequencies are harmonic, at Γ and transverse, with each degenerate set given once. Stability away from Γ wasn't calculated.", "The static permittivity is for a cell that keeps its shape, so it leaves out any part from a piezoelectric strain.", "The remaining notes are on the crystal's structure and ground state.", "r²SCAN puts Cu's and Ag's filled d levels too high, so such a compound's gap is typically 0.6 to 1.1 eV too narrow, and can close."], "caution": "Some of these results are doubtful; see the notes after them.", "values": {"static_permittivity": 8.77, "electronic_permittivity": 6.59, "ionic_permittivity": 2.18, "refractive_index": 2.57, "principal_refractive_indices": [2.529, 2.53, 2.642], "birefringence": 0.113, "reflectance_below_the_gap": 0.193, "electronic_polarisability_Å3_per_formula_unit": 25.1, "static_permittivity_tensor": [[8.77, 0, 0.09], [0, 8.73, 0], [0.09, 0, 8.81]], "electronic_permittivity_tensor": [[6.75, 0, 0.28], [0, 6.4, 0], [0.28, 0, 6.62]], "born_charges_e": [{"site": "Cu", "mean": 0.72, "tensor": [[0.64, -0.22, -0.03], [-0.07, 0.74, -0.14], [-0.03, 0.01, 0.79]]}, {"site": "Mg", "mean": 2.18, "tensor": [[1.92, 0, -0.21], [0, 2.38, 0], [-0.27, 0, 2.24]]}, {"site": "Si", "mean": 2.84, "tensor": [[3.22, 0, 0.28], [0, 2.55, 0], [0.35, 0, 2.75]]}, {"site": "Se", "mean": -1.53, "tensor": [[-1.31, -0.03, -0.23], [0.12, -1.51, -0.45], [-0.04, -0.57, -1.77]]}, {"site": "S", "mean": -1.7, "tensor": [[-1.9, 0.6, 0.23], [0.44, -1.7, -0.46], [0.03, -0.33, -1.51]]}], "infrared_active_frequencies_cm-1": [73, 75, 79, 108, 108, 136, 151, 177, 181, 193, 220, 235, 271, 275, 287, 305, 314, 340, 410, 449, 484], "permittivity_that_each_adds": [0.01, 0.04, 0.04, 0.0, 0.01, 0.02, 0.17, 0.04, 0.1, 0.09, 0.01, 0.12, 0.34, 0.03, 0.01, 0.12, 0.16, 0.12, 0.28, 0.18, 0.27], "other_optical_frequencies_cm-1": [], "highest_polar_longitudinal_frequency_cm-1": 514}, "structure": {"cell": {"a": 11.84, "b": 5.529, "c": 5.541, "beta": 117.09}, "sites": [["Cu", "4c", 0.2504, 0, 0.2787], ["Mg", "2a", 0, 0.5118, 0], ["Si", "2b", 0, 0.9853, 0.5], ["Se", "4c", 0.1303, 0.2221, 0.8578], ["S", "4c", 0.1239, 0.7693, 0.3985]], "relaxed_in": "r²SCAN", "starting_structure": "a calculated one from the Open Quantum Materials Database"}, "ground_state": {"method": "r²SCAN", "program": "dft", "energy_above_hull_meV_per_atom": 22, "magnetic_order": "none"}, "notes_on_the_results": {"notes": ["The k-mesh may be coarse for the vibrations. It wasn't refined further, since a small error in their forces would change the static permittivity by under 4%.", "Of the 2.18 that the ions add to the mean permittivity, 0.34 comes from the vibration at 271 cm⁻¹ (kinetic energy 43% Mg, 36% S and 16% Se), 0.28 from that at 410 cm⁻¹ (80% Si and 12% Se) and 0.27 from that at 484 cm⁻¹ (62% Si and 38% S). The lowest vibration that adds 0.1 or more is at 151 cm⁻¹ (31% Se, 26% Cu, 20% Mg, 13% S and 10% Si), and adds 0.17. The polar vibrations' mean frequency, weighted by what each adds and taken over inverse squares, is 235 cm⁻¹. That leaves out those under 79 cm⁻¹, which together add only 0.06.", "The lowest optical vibration's kinetic energy is 43% Cu, 36% Se and 12% Mg, and the highest one's 62% Si and 38% S."], "on_the_method": {"known_error": "In our tests against measurements, in r²SCAN, electronic permittivities over 5, in transition metals' compounds, were typically 16% too high (12 crystals), and static ones under 20 in those compounds were 13% off (10, mostly measured at room temperature)."}}, "run_times": {"this_property": ["r²SCAN DFPT Γ-point phonons, permittivity and Born charges with their ground state (8 atoms, 96 k-points, further k-points of its own for the field's response): 3.7 min on 4 vCPUs (Intel Xeon Platinum 8175M)."]}}